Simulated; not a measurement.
{"formula": "LaSiAs3", "space_group": "Pna2_1", "property": "refractive index and optical absorption", "method": {"name": "r²SCAN by independent particles, moved to HSE06's gap, without excitons, local fields, phonons or spin–orbit coupling", "program": "dft", "known_error": "In our tests on 54 crystals with direct gaps over 1.2 eV, it missed the refractive index measured below the gap by 3% on average, while Abbe numbers were about a quarter too high, and absorption near the edge was often only half the measured."}, "notes": ["r²SCAN misplaces the f levels of La, so the transitions from or to them are unreliable.", "Coordinates of k are in the reciprocal axes of the conventional cell."], "caution": "Some of these results are doubtful; see the notes after them.", "structure": {"cell": {"a": 6.126, "b": 26.546, "c": 5.998}, "sites": [["La", "4a", 0.0185, 0.091, 0.0006], ["La", "4a", 0.0192, 0.4026, 0.5], ["Si", "4a", 0.0642, 0.7942, 0.0808], ["Si", "4a", 0.1101, 0.2916, 0.0789], ["As", "4a", 0.0128, 0.3736, 0.998], ["As", "4a", 0.0234, 0.7888, 0.4718], ["As", "4a", 0.0227, 0.1233, 0.4979], ["As", "4a", 0.0714, 0.2851, 0.4704], ["As", "4a", 0.1993, 0.5021, 0.2139], ["As", "4a", 0.2011, 0.5021, 0.7936]], "relaxed_in": "r²SCAN", "starting_structure": "a calculated one from the Materials Project"}, "values": {"refractive_index_at_long_wavelengths": 3.51, "electronic_permittivity": 12.3, "refractive_index_at_589_nm": 4.04, "refractive_index_at_589_nm_by_polarisation": {"along a": 3.92, "along b": 4.1, "along c": 4.11}, "birefringence_at_long_wavelengths": 0.188, "birefringence_at_589_nm": 0.199, "abbe_number": null, "onset_of_direct_absorption_at_1_per_μm_eV": 1.2, "onset_above_band_gap_eV": 0.85, "onset_of_direct_absorption_at_10_per_μm_eV": 1.89, "direct_absorption_at_589_nm_per_μm": 13, "efficiency_of_an_ideal_solar_cell_0.5_μm_thick_by_direct_absorption_percent": 4.0}, "ground_state": {"method": "r²SCAN", "program": "dft", "energy_above_hull_meV_per_atom": 5, "magnetic_order": "none"}, "notes_on_the_results": {"notes": ["Every transition is moved up by 0.31 eV, which makes the least direct gap 0.81 eV, as in HSE06. The band gap in HSE06 is 0.35 eV, and without phonons nothing is absorbed between the two.", "The transition across r²SCAN's least direct gap, at a point near k = (0.48, 0, 0), is forbidden or nearly so: its Kane energy 2|p|²/m is under 0.01 eV. The first transition at that point whose mean Kane energy is 1 eV or more lies 2.07 eV higher.", "Direct absorption that is under 1 per μm, but can still matter in a thick piece, begins at the least direct gap of 0.81 eV.", "Some polarisation reaches 1 per μm at 1.15 eV, and at 1.31 eV all of them do, a spread of 0.16 eV. By axis, it is first reached at 1.18 eV along a, 1.31 eV along b and 1.15 eV along c.", "Up to 8 eV, the mean ε₂, smoothed by 0.1 eV, has a peak of 17 at 4.3 eV.", "Light of 589 nm lies above the direct gap, so the index there is the real part of a complex one, which we haven't tested and which can change fast with the wavelength. The mean index rises by 0.1165 from 656 to 486 nm, for an Abbe number of 26.1, which doesn't count, since the crystal absorbs at or near those wavelengths.", "Sunlight (AM1.5G) offers 67.7 mA/cm² above the band gap of 0.35 eV, of which a film 500 nm thick on a mirror, with no reflection at its front, absorbs 40.4 by direct transitions. With only the radiative loss of a perfect absorber with that gap, a film's efficiency would be 4.0%. With so indirect a gap a real film also absorbs with a phonon's help, as silicon does, and could be far more efficient.", "The onsets share the error of HSE06's gap. In our tests on 27 semiconductors to which it gave under 1 eV, HSE06 missed the measured gap by 0.2 eV on average.", "The remaining notes are on the crystal's structure and ground state.", "Learned potentials relaxed some other structures of this formula and put them higher, and DFT didn't calculate them, so one may still be lower.", "In r²SCAN, a gap as narrow as this crystal's is often half the real one, or less."]}, "run_times": {"this_property": ["HSE06 single point with band energies, 3 runs (40 atoms, 9 k-points): from 88 s (bands at 6 k-points) to 2.9 min (bands at 12 k-points) on 32 vCPUs (AMD EPYC), summing to 6.7 min.", "r²SCAN single point with independent-particle optics (40 atoms, 32 k-points, 16-point k-mesh for the optics, 514 bands, k·p interpolation between the k-points): 2.6 min on 16 vCPUs (AMD EPYC).", "r²SCAN single point with independent-particle optics (40 atoms, 32 k-points, 1 k-point for the optics, 155 empty bands): 1.8 min on 16 vCPUs (AMD EPYC).", "Together these used 4.7 vCPU-hours."]}}